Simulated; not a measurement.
{"formula": "Sr3PtSb2", "space_group": "Pnma", "property": "Mössbauer parameters", "of": {"nucleus": "121Sb"}, "method": {"name": "r²SCAN+rVV10", "program": "dft", "known_error": "In our tests its isomer shifts missed 16 measured ones by 0.5 mm/s on average, and its quadrupole couplings missed 83 measured ones of various elements, three of them Sb's, by 10% in the median."}, "notes": ["The parameters are for atoms at rest. Velocities are for the γ ray of 37.13 keV. The coupling is eQVzz, for the ground level's tabulated quadrupole moment Q of −543 mb (Stone, IAEA, INDC(NDS)-0833, 2021). A site's number counts its element's sites in the structure's order.", "The isomer shift is against InSb, from the density at the nucleus by a straight line that is fitted to the measured shifts of 16 sites. In our tests that line put InSb itself at +0.47 mm/s, and not at zero. How well it ranks similar crystals hasn't been tested.", "Spin–orbit coupling is left out, which can move the gradients at and beside Pt and Sb. In our tests it moved some heavy elements' by next to nothing, and Bi's in Bi₂Se₃ by over half.", "Where the asymmetry is near 1, the signs and Vzz's axis say little.", "The remaining notes are on the crystal's structure and ground state.", "The ground state's band edges weren't searched for again with spin–orbit coupling, so its gap with that may be too wide. The ground state's two gaps alone don't show whether spin–orbit coupling has inverted the bands.", "Without spin–orbit coupling, a narrow gap in r²SCAN+rVV10 of a compound of Sb, Te, Hg or Tl can be too wide as well as too narrow."], "values": {"sites": {"Sb1": {"isomer_shift_mm_per_s": 1.39, "quadrupole_coupling_mm_per_s": 6.62, "Vzz_1e21_V_per_m2": -15.1, "asymmetry": 0.87, "Vzz_axis": "along b"}, "Sb2": {"isomer_shift_mm_per_s": 1.52, "quadrupole_coupling_mm_per_s": -6.65, "Vzz_1e21_V_per_m2": 15.2, "asymmetry": 0.87, "Vzz_axis": "along b"}}, "mean_isomer_shift_mm_per_s": 1.46}, "structure": {"cell": {"a": 12.806, "b": 4.7, "c": 12.503}, "sites": [["Sr", "4c", 0.0559, 0.25, 0.1227], ["Sr", "4c", 0.2248, 0.25, 0.8003], ["Sr", "4c", 0.3843, 0.25, 0.0496], ["Pt", "4c", 0.1226, 0.25, 0.3645], ["Sb", "4c", 0.301, 0.25, 0.4931], ["Sb", "4c", 0.4838, 0.25, 0.8077]], "relaxed_in": "r²SCAN+rVV10", "starting_structure": "a calculated one from the Alexandria database"}, "ground_state": {"method": "r²SCAN+rVV10", "program": "dft", "energy_above_hull_meV_per_atom": 14, "magnetic_order": "none"}, "notes_on_the_results": {"notes": ["By Löwdin's projections, Sb1's valence shell holds 1.47 s and 3.93 p electrons, of which the p orbital along the axis of Vzz holds 1.38 electrons, and the two across it 1.27 each on average; Sb2's valence shell holds 1.45 s and 3.86 p electrons, of which the p orbital along the axis of Vzz holds 1.19 electrons, and the two across it 1.33 each on average. These counts move charge from anions to cations, so they compare only between sites with like neighbours, and to about 0.03 electron. In our tests an imbalance of under 0.2 electron followed the gradient poorly. In a few test crystals an s electron was worth about −19 mm/s of shift, and a p electron +1."]}, "run_times": {"this_property": ["r²SCAN+rVV10 single point with electric field gradients, 2 runs (24 atoms): 49 s (126 k-points) and 2.6 min (264 k-points) on 16 vCPUs (Intel Xeon).", "r²SCAN+rVV10 single point (24 atoms, 126 k-points): 96 s on 16 vCPUs (Intel Xeon).", "Together these used 80 vCPU-minutes."]}}